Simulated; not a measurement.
{"material": "amorphous SiO₂/largely crystalline HfO₂ with an oxide layer of 75% Be and 25% Th", "family": "dipole layers between amorphous silica and largely crystalline hafnia", "design": {"dopant": "Be", "codopant": "Th", "share": 25}, "added_cations_1e14_per_cm2": {"Be": 5.44, "Th": 1.81}, "method": "Learned potentials made this structure. NEP89 quenched the two films, and PET-MAD relaxed them, and then, with every mass set to 25 u, melted the middle of the stack at 5000 K, held it at 3200 K for 4.5 ps, cooled it to 1400 K in 9 ps and then to 100 K, and relaxed it. r²SCAN at 500 eV (PAW, Γ point, dipole correction) then relaxed it for up to 12 steps, towards 0.12 eV/Å. Atoms tagged 0 stayed where the potentials put them, and those tagged 2 moved as one body. The undoped stacks' and crystalline oxides' values were calculated beforehand in the DFT code, with the same PAW files. A threshold shift is the vacuum step of a blank, which is the same stack with a layer of HfO₂, less this stack's.", "check_against_measurements": "This method missed its check: for six elements, differences between mean shifts were 0.32 V off, where 0.25 was allowed and predicting no change gives 0.44. That supports a large change's direction, and not its size. The other quantities are unchecked. No measured shift was compared for Be. No measured shift was compared for Th.", "limits": "There is no silicon channel, gate metal or fixed charge, and the layer was put at the interface by hand. The potentials have no explicit long-range electrostatics. PET-MAD's energies favour large dipoles more than r²SCAN's do, so it probably exaggerates differences between layers. The slab's free faces can set its gap. The melt's height is fixed by an assumed volume for each oxide, which the added thickness mostly repeats.", "note": "This is one small glass. Its step scatters from glass to glass by 0.6 to 1.2 V, depending on the layer, so only the mean of many is a prediction. A state's shares are as the DFT code divides it among the atoms, and another division would give other shares.", "zero_of_the_shifts": "The blank only adds HfO₂ to HfO₂, which should shift nothing, yet its vacuum step lies 0.26 ± 0.05 V from that of the stack with no layer, for an unknown cause. So the zero of these shifts is unsure by about that much, and those from the blank were mostly more negative than the measured ones. This layer's mean shift is negative from the blank and positive from the stack with no layer, so the calculation doesn't show which way it moves a threshold.", "threshold_shift_of_all_cells_V": {"mean": -0.109, "standard_error": 0.065, "cells": 127, "mean_from_the_stack_with_no_layer": 0.157}, "r2SCAN": {"vacuum_step_hafnia_less_silica_eV": -1.862, "slab_gap_eV": 3.518, "highest_filled_state_shares": {"Si": 0.0, "O": 0.91, "Hf": 0.01, "Be": 0.07, "Th": 0.01}, "lowest_empty_state_shares": {"Si": 0.0, "O": 0.4, "Hf": 0.43, "Be": 0.02, "Th": 0.15}, "threshold_shift_V": 0.489, "largest_force_left_eV_per_angstrom": 0.075, "dopants": {"Be": {"effective_coordination_number": 3.06, "oxygen_bond_angstrom": 1.583, "share_of_its_oxygens_on_Si": 0.35, "share_of_its_oxygens_on_Hf": 0.71}, "Th": {"effective_coordination_number": 5.87, "oxygen_bond_angstrom": 2.35, "share_of_its_oxygens_on_Si": 0.2, "share_of_its_oxygens_on_Hf": 0.8}}, "Si_O_Si_bridges": 44, "oxygens_on_one_Si": 8, "O_O_bonds": 0}, "structure_from_the_learned_potentials": {"cell_angstrom": [10.5, 10.5, 28.0], "elements": "Si Si Si O Si O Si O O O O Si Si Si Si O O Si O Si Si O O Si O Si O O Si O O Si O Si O Si Si O Si Si Si O O O O O O O O Si O O O O Si O O O O O O O O O O O O O O O O O O Hf Hf O O O O O O O O O Hf O O O O O O O O Hf O O O Hf O Hf O O Hf O Hf Hf Hf O O O Hf O O Hf Hf O O Hf O O Hf Hf O O O Hf Hf O O Hf Hf O Hf O O O O Hf Hf O O Hf O O O O Be Be Be Be O O Be Be Th O O O O O O Th", "tags": "101111000111011101011101101001101000010001110000010101001001000001010111211112112111222122212111221211221122222222112222112121111211212112121221111111111111111111", "positions_angstrom": [[3.027, 6.905, 11.276], [4.583, 10.281, 6.304], [5.679, 6.088, 11.197], [10.211, 0.393, 12.114], [7.346, 10.067, 13.239], [8.452, 3.72, 10.302], [7.96, 3.932, 8.69], [3.571, 0.845, 5.546], [2.392, 4.998, 7.808], [1.953, 3.784, 13.442], [5.918, 6.921, 9.836], [8.516, 6.433, 12.001], [2.43, 1.911, 6.063], [4.867, 1.118, 12.862], [4.596, 3.227, 10.615], [3.041, 0.571, 10.076], [4.439, 0.126, 7.907], [1.874, 4.28, 11.927], [9.932, 1.533, 7.562], [9.423, 3.64, 11.625], [9.301, 10.23, 11.073], [4.423, 6.633, 12.043], [4.771, 2.489, 9.085], [3.1, 10.03, 11.401], [5.514, 4.549, 10.732], [3.667, 1.329, 8.708], [3.24, 6.301, 9.788], [2.744, 3.464, 5.635], [8.448, 7.494, 6.861], [6.833, 8.772, 14.02], [4.62, 10.253, 11.995], [3.612, 7.319, 6.591], [1.907, 5.935, 11.954], [7.721, 10.218, 6.122], [0.664, 5.128, 5.942], [2.115, 6.365, 8.64], [6.062, 6.389, 8.33], [9.252, 2.666, 12.973], [2.249, 4.91, 6.183], [8.604, 1.15, 8.416], [9.87, 1.815, 5.959], [3.058, 3.636, 10.99], [10.009, 8.924, 10.385], [8.889, 6.565, 10.438], [9.361, 3.34, 5.621], [0.924, 1.578, 5.494], [7.606, 2.42, 8.231], [9.434, 7.773, 8.139], [8.337, 8.736, 5.82], [9.919, 7.508, 9.622], [4.711, 6.505, 7.469], [6.32, 0.833, 13.662], [7.852, 10.403, 7.735], [7.8, 9.87, 11.71], [9.651, 4.77, 6.365], [9.295, 4.494, 7.937], [0.748, 6.628, 9.445], [6.132, 10.405, 5.777], [3.072, 6.178, 5.535], [9.03, 4.967, 12.556], [4.128, 8.732, 6.005], [7.008, 7.414, 7.555], [8.808, 6.131, 6.03], [6.715, 4.896, 8.319], [2.352, 7.602, 7.601], [9.223, 7.518, 12.917], [8.712, 0.802, 5.379], [2.772, 8.48, 11.033], [2.51, 1.845, 7.69], [8.975, 0.826, 9.916], [6.935, 6.331, 12.171], [0.478, 3.774, 11.212], [8.634, 1.783, 22.548], [3.197, 6.932, 18.463], [8.562, 10.47, 18.456], [7.217, 5.164, 18.403], [9.371, 2.142, 15.657], [8.603, 3.534, 20.593], [1.9, 6.984, 16.751], [10.048, 0.026, 17.096], [0.949, 8.769, 22.621], [4.548, 8.702, 18.912], [4.493, 5.333, 18.858], [2.0, 5.129, 18.451], [4.758, 5.271, 21.077], [8.637, 8.776, 22.557], [8.601, 0.022, 20.601], [8.617, 0.154, 14.146], [5.878, 3.525, 20.781], [3.388, 1.776, 22.56], [8.606, 7.033, 20.592], [7.458, 10.081, 16.649], [0.633, 7.028, 20.792], [3.273, 3.496, 18.435], [4.533, 1.798, 19.034], [9.781, 5.299, 18.96], [3.389, 8.766, 22.548], [7.347, 7.024, 22.174], [2.873, 8.082, 14.457], [10.013, 5.28, 21.079], [9.199, 4.235, 16.825], [4.416, 7.222, 16.699], [7.342, 3.529, 22.174], [3.354, 7.005, 20.599], [8.368, 7.009, 18.517], [3.213, 0.072, 18.389], [10.014, 8.774, 21.09], [3.348, 0.028, 20.603], [3.349, 3.516, 20.594], [3.387, 5.262, 22.554], [10.014, 1.777, 21.086], [0.947, 1.777, 22.616], [0.944, 5.277, 22.611], [7.345, 0.026, 22.182], [5.851, 8.887, 17.362], [4.765, 3.282, 17.064], [0.626, 3.527, 20.795], [2.098, 0.023, 22.191], [6.198, 8.772, 22.605], [0.627, 0.024, 20.808], [8.457, 3.483, 18.506], [8.89, 4.097, 14.662], [6.192, 5.276, 22.603], [2.087, 1.823, 18.197], [8.634, 5.284, 22.544], [0.462, 5.301, 17.075], [7.588, 1.36, 15.554], [7.237, 8.823, 18.84], [7.081, 7.278, 16.868], [2.097, 7.019, 22.184], [0.697, 8.793, 17.173], [2.082, 8.753, 18.662], [4.757, 1.776, 21.083], [9.774, 8.773, 18.903], [6.195, 1.782, 22.606], [7.142, 1.954, 17.736], [0.359, 8.732, 15.094], [4.765, 8.77, 21.081], [0.838, 1.508, 16.369], [5.873, 0.026, 20.797], [9.553, 1.804, 18.958], [2.098, 3.523, 22.182], [5.879, 7.021, 20.783], [9.782, 7.091, 17.019], [5.189, 2.26, 11.774], [3.7, 1.472, 13.887], [5.438, 1.816, 17.713], [2.268, 0.974, 13.637], [1.36, 4.107, 14.76], [10.01, 1.146, 13.418], [1.518, 3.542, 16.271], [2.132, 10.276, 12.682], [1.629, 8.809, 14.204], [3.107, 7.43, 15.727], [6.048, 5.151, 16.514], [0.162, 5.125, 14.968], [4.912, 0.235, 17.2], [7.011, 3.272, 15.254], [0.923, 1.268, 14.401], [2.058, 10.327, 16.668], [7.738, 5.719, 14.942], [8.666, 7.914, 14.974]]}, "structure_after_r2SCAN": {"cell_angstrom": [10.5, 10.5, 28.0], "elements": "Si Si Si O Si O Si O O O O Si Si Si Si O O Si O Si Si O O Si O Si O O Si O O Si O Si O Si Si O Si Si Si O O O O O O O O Si O O O O Si O O O O O O O O O O O O O O O O O O Hf Hf O O O O O O O O O Hf O O O O O O O O Hf O O O Hf O Hf O O Hf O Hf Hf Hf O O O Hf O O Hf Hf O O Hf O O Hf Hf O O O Hf Hf O O Hf Hf O Hf O O O O Hf Hf O O Hf O O O O Be Be Be Be O O Be Be Th O O O O O O Th", "tags": "101111000111011101011101101001101000010001110000010101001001000001010111211112112111222122212111221211221122222222112222112121111211212112121221111111111111111111", "positions_angstrom": [[3.051, 6.936, 11.267], [4.583, 10.281, 6.304], [5.703, 6.108, 11.174], [10.328, 0.432, 12.068], [7.401, 10.224, 13.181], [8.457, 3.747, 10.287], [7.96, 3.932, 8.69], [3.571, 0.845, 5.546], [2.392, 4.998, 7.808], [2.106, 3.84, 13.345], [5.928, 6.961, 9.828], [8.531, 6.479, 11.924], [2.43, 1.911, 6.063], [4.899, 1.198, 12.813], [4.618, 3.273, 10.56], [3.045, 0.59, 10.093], [4.439, 0.126, 7.907], [1.923, 4.327, 11.841], [9.932, 1.533, 7.562], [9.486, 3.692, 11.546], [9.372, 10.26, 11.03], [4.445, 6.625, 12.029], [4.771, 2.489, 9.085], [3.148, 10.05, 11.397], [5.548, 4.577, 10.69], [3.667, 1.329, 8.708], [3.257, 6.34, 9.773], [2.744, 3.464, 5.635], [8.448, 7.494, 6.861], [6.925, 8.947, 14.01], [4.66, 10.309, 11.982], [3.612, 7.319, 6.591], [1.91, 5.977, 11.902], [7.721, 10.218, 6.122], [0.664, 5.128, 5.942], [2.115, 6.365, 8.64], [6.062, 6.389, 8.33], [9.334, 2.74, 12.888], [2.249, 4.91, 6.183], [8.604, 1.15, 8.416], [9.87, 1.815, 5.959], [3.085, 3.689, 10.884], [10.055, 8.945, 10.354], [8.839, 6.594, 10.355], [9.361, 3.34, 5.621], [0.924, 1.578, 5.494], [7.606, 2.42, 8.231], [9.434, 7.773, 8.139], [8.337, 8.736, 5.82], [9.93, 7.527, 9.607], [4.711, 6.505, 7.469], [6.368, 0.98, 13.585], [7.852, 10.403, 7.735], [7.863, 9.957, 11.671], [9.651, 4.77, 6.365], [9.295, 4.494, 7.937], [0.755, 6.624, 9.45], [6.132, 10.405, 5.777], [3.072, 6.178, 5.535], [9.148, 5.051, 12.457], [4.128, 8.732, 6.005], [7.008, 7.414, 7.555], [8.808, 6.131, 6.03], [6.715, 4.896, 8.319], [2.352, 7.602, 7.601], [9.269, 7.617, 12.735], [8.712, 0.802, 5.379], [2.812, 8.514, 11.029], [2.51, 1.845, 7.69], [9.026, 0.867, 9.906], [6.953, 6.312, 12.16], [0.536, 3.808, 11.128], [8.785, 2.06, 22.289], [3.4, 7.201, 18.217], [8.763, 10.683, 18.231], [7.386, 5.418, 18.057], [9.46, 2.337, 15.534], [8.755, 3.811, 20.334], [2.103, 7.219, 16.514], [10.24, 0.223, 16.871], [1.1, 9.046, 22.362], [4.739, 8.985, 18.65], [4.659, 5.604, 18.603], [2.16, 5.43, 18.287], [4.909, 5.548, 20.819], [8.788, 9.052, 22.298], [8.752, 0.299, 20.342], [8.695, 0.337, 14.033], [6.029, 3.802, 20.522], [3.539, 2.053, 22.301], [8.758, 7.31, 20.333], [7.649, 10.379, 16.486], [0.785, 7.304, 20.533], [3.386, 3.764, 18.142], [4.678, 2.091, 18.772], [9.929, 5.594, 18.727], [3.54, 9.043, 22.289], [7.499, 7.301, 21.915], [3.044, 8.188, 14.157], [10.165, 5.556, 20.82], [9.476, 4.429, 16.648], [4.598, 7.504, 16.432], [7.493, 3.806, 21.915], [3.506, 7.282, 20.341], [8.526, 7.254, 18.267], [3.41, 0.343, 18.134], [10.165, 9.051, 20.832], [3.499, 0.305, 20.344], [3.5, 3.792, 20.335], [3.538, 5.539, 22.295], [10.166, 2.054, 20.827], [1.098, 2.054, 22.357], [1.096, 5.554, 22.353], [7.496, 0.303, 21.923], [6.048, 9.165, 17.103], [4.894, 3.571, 16.789], [0.777, 3.804, 20.536], [2.25, 0.3, 21.932], [6.35, 9.049, 22.346], [0.778, 0.301, 20.549], [8.581, 3.728, 18.256], [9.11, 4.281, 14.536], [6.344, 5.552, 22.344], [2.219, 2.054, 18.041], [8.786, 5.56, 22.286], [0.659, 5.578, 16.9], [7.66, 1.635, 15.385], [7.404, 9.073, 18.616], [7.272, 7.567, 16.622], [2.248, 7.296, 21.926], [0.926, 9.045, 16.906], [2.281, 9.022, 18.406], [4.908, 2.053, 20.825], [9.954, 9.017, 18.666], [6.346, 2.059, 22.348], [7.236, 2.285, 17.501], [0.597, 8.968, 14.84], [4.916, 9.047, 20.822], [0.955, 1.755, 16.259], [6.024, 0.303, 20.538], [9.717, 2.058, 18.682], [2.249, 3.8, 21.924], [6.031, 7.298, 20.524], [9.981, 7.356, 16.794], [5.213, 2.328, 11.718], [3.736, 1.555, 13.82], [5.568, 2.14, 17.458], [2.308, 1.072, 13.602], [1.594, 4.31, 14.655], [10.077, 1.244, 13.325], [1.802, 3.805, 16.178], [2.194, 10.276, 12.721], [1.873, 9.056, 13.871], [3.286, 7.649, 15.47], [6.181, 5.455, 16.176], [0.398, 5.308, 14.797], [5.101, 0.532, 16.934], [7.164, 3.564, 15.033], [0.979, 1.463, 14.289], [2.247, 10.623, 16.424], [8.034, 5.951, 14.826], [8.912, 8.156, 14.788]]}, "run_times": ["melt and quench of 2 cells with the learned potential PET-MAD, 64 runs (162 atoms): 2,350 to 7,315 s each on 4 vCPUs (AMD EPYC, Intel Xeon).", "r²SCAN relaxation, 128 runs (162 atoms): 141 to 1,270 s each on 16 vCPUs (AMD EPYC, Intel Xeon).", "HSE06 single point, 4 runs (162 atoms): 645 to 1,052 s each on 16 vCPUs (AMD EPYC, Intel Xeon)."]}